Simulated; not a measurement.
{"formula": "NbRh6Ga5", "space_group": "Immm", "property": "Bader charges", "method": {"name": "r²SCAN, with Bader's analysis of the density", "program": "our DFT code", "known_error": "In our tests on over 100 crystals, our DFT code's and VASP's mean charges of an element differed by 0.01 e in the median, and by about 0.3 e at most, in perchlorates, where our DFT code's match a calculation with all the electrons."}, "notes": ["Sites are numbered by element in the order of the structure's list, and are given only where an element's atoms differ by 0.05 e or more.", "A Bader charge is not an oxidation state: in a salt it's usually smaller, and in an alloy it also counts how the atoms share the space.", "Our own script averages the atoms' charges, and gives any maximum of the density on a bond between two like atoms of a non-metal or metalloid to those atoms.", "Electrons between the atoms, as in an electride, count as an atom's unless the density has a maximum there."], "values": {"mean_charges_e": {"Nb": 1.45, "Rh": -0.72, "Ga": 0.57}, "charges_of_unlike_sites_e": {"Rh1": -0.76, "Rh2": -0.69, "Ga1": 0.59, "Ga2": 0.63, "Ga3": 0.49}, "mean_basin_volumes_Å3": {"Nb": 12.1, "Rh": 16.5, "Ga": 11.3}}, "structure": {"cell": {"a": 4.154, "b": 6.55, "c": 12.355}, "sites": [["Nb", "2a", 0, 0, 0], ["Rh", "4h", 0, 0.2382, 0.5], ["Rh", "8l", 0, 0.2509, 0.1684], ["Ga", "2d", 0.5, 0, 0.5], ["Ga", "4i", 0, 0, 0.3321], ["Ga", "4j", 0.5, 0, 0.1631]], "relaxed_in": "r²SCAN", "starting_structure": "a calculated one from the Alexandria database"}, "ground_state": {"method": "r²SCAN", "program": "our DFT code", "energy_above_hull_meV_per_atom": 30, "magnetic_order": "none"}, "run_times": {"this_property": ["Our DFT code, r²SCAN single point with Bader charges (12 atoms, 480 k-points): 44 s on 4 vCPUs (AMD EPYC)."]}}